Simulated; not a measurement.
{"material": "amorphous Zr₃₆Hf₂₆Nb₂₃Al₁₅ oxide", "nominal_atomic_percent": {"Al": 4.93, "Hf": 8.55, "Nb": 7.57, "O": 67.11, "Zr": 11.84}, "how_its_cells_were_made": "The learned potential PET-MAD-S 1.6 cooled 6 melts of about 99 atoms (starting temperature 4200 to 4500 K) at 93 to 99 K/ps, with its pressure corrected to DFT's, to 45% of their starting temperature, and then to 300 K in a few ps. VASP, in r²SCAN+rVV10 without spin, then relaxed each glass's atoms and volume at 0 K. Springs kept the hot anions from pairing. So fast a quench leaves more disorder than a real glass has, and the composition may really crystallise or unmix.", "cell": "Number 5 of 6. One cell's values scatter about the glass's.", "atoms_in_the_cell": {"Al": 5, "Hf": 9, "Nb": 7, "O": 67, "Zr": 12}, "structure": {"method": "A learned potential's quench, last relaxed in r²SCAN+rVV10 by our DFT code.", "cubic_cell_side_angstrom": 10.745, "positions_angstrom": {"Al": [[2.21, 4.69, 10.08], [6.8, 2.86, 5.17], [0.46, 10.19, 0.83], [5.06, 1.07, 3.82], [3.56, 3.58, 4.23]], "Hf": [[7.23, 7.47, 6.38], [2.62, 1.75, 1.4], [10.72, 3.19, 3.52], [6.52, 6.49, 9.76], [4.37, 6.7, 5.0], [4.11, 9.76, 6.56], [8.95, 0.32, 6.07], [7.08, 2.48, 8.56], [2.06, 7.44, 0.52]], "Nb": [[1.57, 4.64, 6.65], [4.66, 4.84, 1.64], [6.1, 8.24, 1.78], [9.62, 2.05, 0.63], [0.29, 9.5, 8.55], [9.12, 5.01, 8.33], [7.79, 5.46, 3.55]], "O": [[4.38, 1.13, 0.54], [9.38, 4.74, 2.74], [7.88, 9.38, 6.63], [10.01, 9.89, 2.04], [7.58, 1.27, 4.89], [0.96, 5.92, 10.39], [0.02, 8.05, 7.5], [0.8, 8.9, 10.38], [2.21, 6.46, 5.84], [6.35, 0.67, 9.75], [7.23, 7.73, 8.38], [7.49, 9.2, 2.6], [5.15, 2.7, 4.46], [8.27, 6.77, 1.95], [6.92, 4.7, 8.77], [6.44, 8.7, 10.59], [3.56, 4.29, 5.97], [5.71, 6.47, 0.91], [3.25, 5.6, 0.52], [1.42, 2.75, 7.13], [9.32, 9.67, 9.11], [1.58, 10.15, 4.64], [5.17, 9.85, 8.24], [2.75, 0.36, 9.38], [6.13, 4.88, 2.95], [0.56, 4.69, 5.0], [2.82, 4.55, 8.4], [7.89, 0.84, 7.73], [7.88, 2.74, 10.47], [5.88, 5.75, 5.94], [5.53, 3.71, 0.56], [0.13, 7.53, 4.39], [10.16, 3.76, 0.06], [3.22, 8.43, 4.96], [2.33, 9.2, 7.39], [4.72, 9.49, 1.7], [8.01, 4.04, 4.71], [8.96, 3.23, 7.99], [2.33, 2.96, 10.42], [0.1, 0.06, 7.04], [3.48, 5.36, 3.61], [1.0, 4.71, 2.33], [8.55, 5.94, 6.91], [8.18, 0.65, 0.92], [5.33, 8.12, 6.21], [4.91, 6.24, 8.71], [4.86, 2.77, 8.67], [2.0, 2.68, 4.35], [10.72, 0.79, 10.51], [2.57, 7.71, 2.47], [3.46, 8.35, 10.32], [0.18, 7.2, 1.85], [10.31, 1.74, 4.99], [0.27, 5.21, 7.85], [8.11, 7.1, 4.51], [4.79, 10.36, 4.7], [8.73, 6.01, 10.02], [3.48, 0.92, 3.09], [0.65, 2.07, 1.93], [3.26, 0.96, 6.7], [3.63, 3.32, 2.32], [6.39, 3.14, 6.79], [9.2, 9.9, 4.43], [5.36, 7.45, 3.39], [2.06, 10.4, 1.51], [6.33, 1.05, 2.63], [9.08, 2.26, 2.54]], "Zr": [[1.44, 6.17, 3.49], [8.29, 0.39, 2.99], [1.3, 8.38, 5.85], [9.43, 8.23, 3.07], [1.47, 1.19, 5.64], [6.34, 1.72, 0.72], [2.97, 2.13, 8.51], [4.35, 10.1, 10.17], [9.97, 5.62, 0.91], [5.0, 4.62, 7.58], [3.19, 9.64, 3.24], [7.29, 9.79, 8.71]]}}, "density": {"method": "The volume that VASP's r²SCAN+rVV10 gave after the learned potential's quench.", "known_error": "It was 4% from the measured density (root mean square) in 45 oxide glasses and dense films.", "g_per_cm3": 6.1}, "thermal_conductivity": {"method": "Calculated by the harmonic theory of Allen and Feldman, in r²SCAN+rVV10 without spin, by our plane-wave PAW DFT code. That relaxed the cell's atoms again at its volume, to 0.003 eV/Å, and found its force constants by perturbation theory, at 500 eV and Γ. They were interpolated to 4×4×4 wavevectors, with the long-ranged forces of the Born charges. A mode's diffusivity sums its couplings to the others by the heat flux, and we gave that sum's delta function a Gaussian's standard deviation of 1.2 meV, which is four spacings of the lower half of the modes. The modes have Bose–Einstein statistics, and the structure is frozen at every temperature. Anharmonicity, the long free paths of sound waves, any electrons' heat and a film's interfaces are left out.", "known_error": "It usually reads low, and it failed its check on films. For about 55 bulk oxide glasses at room temperature, it gave a median 0.8 of the measured value, and 0.65 to 1.1 for eight in ten. About a quarter of those were measured as diffusivities, which we multiplied by our own heat capacities. For 19 oxide and nitride films the median was 0.8 too, but that range was 0.5 to 1.6, and it predicted the changes between one laboratory's films no better than assuming none. In–Zn and In–Ga–Zn oxides read 0.45 to 0.75, and no oxide of Hf or Zr could be checked. Other temperatures are nearly unchecked, and the cold values can be much lower still, as Si₃N₄'s was at 100 K.", "at_300_k_w_per_m_k": 0.931, "along_x_y_and_z_at_300_k_w_per_m_k": [0.902, 1.01, 0.878], "by_temperature_w_per_m_k": {"100 K": 0.426, "150 K": 0.613, "200 K": 0.754, "250 K": 0.856, "300 K": 0.931, "400 K": 1.03, "500 K": 1.08, "600 K": 1.11}}, "dielectric_response": {"method": "Perturbation theory in r²SCAN+rVV10 by our DFT code, on a shifted 2×2×2 mesh, with the ions' part from the harmonic modes at Γ. One soft mode can dominate that part in a cell.", "known_error": "These weren't themselves checked against measurements. In 356 oxide cells both constants were a median 2% above those of a method in VASP, whose static constant erred by about 25% against measured oxides. That one was 1.6 to 1.8 times too high for five of nine films with much La or Zr, and only 0.4 to 0.6 of the four highest measured constants, those of Nb₂O₅, SrTa₂O₆, LaLuO₃ and a bismuth borate.", "electronic_dielectric_constant": 4.43, "static_dielectric_constant": 21.9, "mean_born_charges_e": {"Al": 3.06, "Hf": 5.22, "Nb": 5.89, "O": -2.46, "Zr": 5.1}}, "run_times": ["r²SCAN+rVV10 relaxation, perturbation theory with a field and Allen–Feldman sums in our DFT code (100 atoms): 552 s on 16 vCPUs (AMD EPYC)."]}